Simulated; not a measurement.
{"material": "amorphous C₅₆Si₄₄ at 2.352 g/cm³", "nominal_atomic_percent": {"C": 56.0, "Si": 44.0}, "how_its_cells_were_made": "Learned potentials (NEPs) cooled 6 melts of about 100 atoms (starting temperature 3400 to 3600 K) at 7.6 to 130 K/ps, at the stated density. Of several coolings of each, the amorphous one of lowest energy was annealed by the learned potential PET-MAD. The amorphous ones were 6 from the NEP fitted to PBEsol. VASP, in r²SCAN+rVV10 without spin, then relaxed each glass's atoms at 0 K. Springs hindered gas molecules from forming while it was hot. The density is an input. So fast a quench leaves far more dangling bonds than a real film has, and the composition may really crystallise or unmix.", "cell": "Number 3 of 6. One cell's values scatter about the glass's.", "atoms_in_the_cell": {"C": 56, "Si": 44}, "structure": {"method": "A learned potential's quench, last relaxed in r²SCAN+rVV10 by our DFT code.", "cubic_cell_side_angstrom": 11.045, "positions_angstrom": {"C": [[2.19, 3.54, 7.03], [9.35, 1.55, 7.73], [6.53, 5.85, 0.02], [3.63, 10.58, 8.7], [2.44, 6.53, 7.22], [6.2, 6.98, 3.1], [8.57, 4.64, 4.79], [7.36, 3.86, 2.16], [0.97, 5.88, 9.56], [10.38, 7.15, 7.26], [6.94, 8.94, 0.77], [2.39, 2.03, 2.96], [8.02, 8.66, 5.91], [6.67, 3.24, 10.09], [5.11, 5.16, 5.94], [0.02, 10.06, 5.89], [7.83, 6.99, 2.74], [0.76, 3.97, 7.62], [6.01, 8.57, 9.08], [7.69, 3.39, 6.77], [1.11, 1.8, 2.54], [9.83, 0.76, 0.5], [7.72, 7.23, 5.86], [4.43, 10.21, 1.74], [10.31, 7.64, 4.23], [7.2, 0.25, 9.44], [6.2, 2.4, 4.7], [4.96, 2.01, 3.82], [9.09, 1.48, 3.84], [0.71, 2.13, 5.55], [0.21, 7.61, 0.62], [8.62, 5.82, 8.97], [1.23, 2.61, 10.36], [1.5, 10.91, 0.36], [7.96, 2.2, 7.43], [4.46, 10.45, 0.17], [4.72, 3.42, 0.89], [4.91, 2.27, 7.69], [4.55, 8.1, 5.53], [0.43, 10.39, 4.32], [6.09, 10.01, 3.79], [8.52, 0.51, 5.04], [5.94, 10.76, 6.67], [8.83, 9.9, 2.85], [3.41, 0.03, 5.57], [6.84, 0.92, 1.46], [9.65, 4.78, 10.02], [10.09, 9.94, 9.45], [8.78, 7.21, 9.67], [8.49, 4.47, 6.16], [2.01, 2.63, 5.87], [8.46, 9.37, 7.13], [10.46, 8.61, 1.32], [2.41, 2.15, 9.83], [3.2, 7.76, 10.14], [3.92, 4.82, 9.04]], "Si": [[8.79, 6.54, 4.26], [6.44, 10.67, 0.06], [7.8, 4.7, 10.18], [3.66, 5.15, 7.03], [0.72, 5.96, 7.7], [5.75, 8.77, 2.35], [7.91, 3.15, 3.76], [0.37, 4.12, 9.53], [9.14, 0.46, 9.61], [3.39, 3.1, 8.5], [1.85, 10.04, 5.56], [5.8, 3.5, 6.23], [8.49, 8.5, 1.73], [6.97, 7.63, 10.38], [8.67, 0.58, 2.07], [0.56, 1.49, 0.72], [10.73, 2.64, 6.96], [10.51, 9.16, 3.19], [2.02, 7.88, 0.43], [3.23, 1.67, 4.66], [0.03, 1.23, 4.02], [10.77, 10.13, 0.08], [2.69, 9.89, 1.3], [5.53, 0.4, 2.75], [2.74, 6.3, 9.21], [9.5, 10.94, 6.56], [4.01, 2.8, 2.35], [6.52, 2.75, 0.96], [7.85, 9.92, 4.38], [2.94, 7.96, 6.2], [5.77, 6.75, 5.13], [6.55, 1.94, 8.79], [10.72, 8.2, 5.82], [9.52, 8.49, 8.52], [5.2, 4.49, 10.45], [4.32, 0.44, 7.28], [10.46, 6.48, 10.44], [6.82, 9.9, 8.11], [8.72, 6.12, 7.13], [4.96, 9.86, 5.27], [3.0, 0.35, 10.2], [6.87, 5.62, 1.88], [4.35, 9.15, 9.64], [6.96, 1.07, 5.83]]}}, "density": {"method": "It's an input.", "g_per_cm3": 2.35}, "pressure": {"method": "The static pressure at that density, in r²SCAN+rVV10 by our DFT code.", "known_error": "It was within 1.5 GPa of VASP's in 19 films. It depends on the quench, and isn't a prediction of a deposited film's stress.", "gpa": -9.0}, "thermal_conductivity": {"method": "Calculated by the harmonic theory of Allen and Feldman, in r²SCAN+rVV10 without spin, by our plane-wave PAW DFT code. That relaxed the cell's atoms again at its volume, to 0.003 eV/Å, and found its force constants by perturbation theory, at 500 eV and the k-point (¼, ¼, ¼). They were interpolated to 4×4×4 wavevectors. The long-ranged forces of the Born charges are left out in this cell, where the filled and empty levels at that k-point, which may be a defect's, lie within 0.5 eV, and the levels there are smeared by 0.05 eV. A mode's diffusivity sums its couplings to the others by the heat flux, and we gave that sum's delta function a Gaussian's standard deviation of 1.7 meV, which is four spacings of the lower half of the modes. The modes have Bose–Einstein statistics, and the structure is frozen at every temperature. Anharmonicity, the long free paths of sound waves, any electrons' heat and a film's interfaces are left out.", "known_error": "It failed its check, and can read far too low. For 17 films of silicon nitride, silicon and carbon at room temperature, it gave a median 0.7 of the measured value, and 0.4 to 1.0 for eight in ten. It told them apart no better than one constant does. Hydrogenated silicon came out at a third of the measured value, and a bulk diamond-like carbon at under a tenth. Three carbon films read 0.8 to 1.5 at room temperature, and 0.4 to 0.9 at 100 K.", "cautions": ["Some of these results are doubtful; see the notes after them."], "at_300_k_w_per_m_k": 1.08, "along_x_y_and_z_at_300_k_w_per_m_k": [1.06, 1.13, 1.06], "by_temperature_w_per_m_k": {"100 K": 0.45, "150 K": 0.705, "200 K": 0.883, "250 K": 1.0, "300 K": 1.08, "400 K": 1.18, "500 K": 1.23, "600 K": 1.26}, "notes_on_the_results": {"cautions": ["In this cell, halving or doubling the Gaussian changes the value at 100 K by 21%."]}}, "notes_on_the_results": {"remarks": ["The cells that count have small voids, as 3% of their volume lies over 2.5 Å from any atom."]}, "run_times": ["r²SCAN+rVV10 relaxation, perturbation theory and Allen–Feldman sums in our DFT code (100 atoms): 536 s on 16 vCPUs (AMD EPYC)."]}